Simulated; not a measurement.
{"formula": "Mo3Se4", "space_group": "R-3", "property": "surface energy and work function", "of": {"face": "(1 1 -2 0)", "termination": "Se, with Se at 1.27 Å beneath it as cut"}, "method": {"name": "r²SCAN on a slab", "program": "dft", "known_error": "In our r²SCAN tests, work functions were 0.2 eV too low on average and up to 0.7 (37 faces of 16 crystals), and five elements' mean surface energies within 21% of measurement; compounds' are untested."}, "notes": ["The surface stress is rough: in our test on one face of a metal, it went from 0.8 to 1.9 N/m with the mesh and the thickness.", "The cut isn't flat, but goes round some atoms.", "The cut breaks 6.3 Mo–Se (2.68 Å) bonds per nm², for the two new faces together.", "The slab is bare and stoichiometric. A learned potential (PET-OMat) chose its cut and starting positions, from which r²SCAN relaxed it. A reconstruction may have been missed, and no other thickness was tried."], "caution": "The crystal's structure or ground state is in some doubt; see the notes after the results.", "values": {"surface_energy_J_per_m2": 0.42, "work_function_eV": 5.39, "tensile_surface_stress_averaged_over_directions_N_per_m": 0.1, "outer_atoms_move_out_from_slab_middle_A": {"Se": -0.04}}, "structure": {"cell": {"a": 9.731, "c": 11.362}, "sites": [["Mo", "18f", 0.0148, 0.164, 0.3993], ["Se", "6c", 0, 0, 0.2208], ["Se", "18f", 0.0118, 0.3751, 0.25]], "relaxed_in": "r²SCAN", "starting_structure": "a measured one from the Crystallography Open Database", "slab": {"atoms": 42, "thickness_A": 14.6, "surface_cell": {"a": 6.78, "b": 9.43, "gamma": 92.6}}}, "ground_state": {"method": "r²SCAN", "program": "dft", "energy_above_hull_meV_per_atom": 38, "magnetic_order": "none"}, "notes_on_the_results": {"notes": ["The remaining notes are on the crystal's structure and ground state.", "Its volume ends 5% larger than in the measured structure from which it began, which is beyond the usual error."]}, "run_times": {"this_property": ["The learned potential PET-OMat, first guess at the structure, which DFT may not use (14 atoms): 11 s on 4 vCPUs (AMD EPYC).", "The learned potential PET-OMat, screening and relaxations of candidate slabs, 3 runs (at most 112 atoms): from 91 s (1 face) to 5.9 min (15 faces) on 16 vCPUs (AMD EPYC), summing to 9.7 min.", "r²SCAN relaxation in a fixed cell, 3 runs (cell with vacuum): from 77 s (28 atoms, 36 k-points, 8 steps) to 2.2 min (42 atoms, 24 k-points, 8 steps) on 16 vCPUs (AMD EPYC), summing to 5.2 min.", "r²SCAN single point, 6 runs: from 40 s (14 atoms, 672 k-points) to 87 s (42 atoms, 48 k-points, cell with vacuum) on 16 vCPUs (AMD EPYC), summing to 5.7 min.", "Together these used 5.5 vCPU-hours.", "These runs were for 3 cuts of its faces together."]}}